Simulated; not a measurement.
{"formula": "VSn4", "space_group": "Im-3m", "property": "electric field gradients and quadrupole couplings", "method": {"name": "r²SCAN", "program": "dft", "known_error": "In our tests on 74 crystals, none a known magnet or with a U, 83 quadrupole couplings lay typically 10% from the measured ones, but small ones can be far off, and in four salts with nearly degenerate d orbitals Fe's Mössbauer splittings were mostly 1.6 to 3 times too large."}, "notes": ["The gradients are for atoms at rest. Vzz is the tensor's principal value of largest size. A coupling is the size of eQVzz/h, for the isotope's tabulated quadrupole moment Q (Stone, IAEA, INDC(NDS)-0833, 2021).", "Spin–orbit coupling is left out, which can move the gradients at and beside Sn. In our tests it moved some heavy elements' by next to nothing, and Bi's in Bi₂Se₃ by over half.", "The gradients are those of the magnetic state, whose order, uneven filling of the orbitals or slight distortion can give a site a gradient or an asymmetry that the structure's symmetry forbids. Where it makes a site's atoms differ, the largest is given. An NQR line leaves out the hyperfine field of that order, which would split it.", "The remaining notes are on the crystal's structure and ground state.", "r²SCAN puts grey tin, the reference for Sn, about 0.1 eV per atom too far below white tin, the metal (against the real difference in Mehl et al., arXiv:2010.07168). So a metal's formation energy can be about 0.1 eV too high for each Sn atom, as our fit to measured intermetallics also finds, with a wide scatter. That changes its energy above the hull only where elemental Sn is a competing phase.", "r²SCAN can give a metal moments that are too large, or that the real one lacks, and can choose the wrong order."], "caution": "Some of these results are doubtful; see the notes after them.", "values": {"sites": {"V": {"Vzz_1e21_V_per_m2": 0.02}, "Sn": {"Vzz_1e21_V_per_m2": -22.4, "asymmetry": 0.0, "Vzz_axis": "along ⟨111⟩ (towards a neighbouring V)"}}}, "structure": {"cell": {"a": 6.346}, "sites": [["V", "2a", 0, 0, 0], ["Sn", "8c", 0.25, 0.25, 0.25]], "relaxed_in": "r²SCAN", "starting_structure": "a calculated one from the Alexandria database"}, "ground_state": {"method": "r²SCAN", "program": "dft", "energy_above_hull_meV_per_atom": 81, "magnetic_order": "antiferromagnetic"}, "notes_on_the_results": {"notes": ["Among the atoms of Sn, Vzz lies along 4 different directions.", "By Löwdin's projections, Sn's p orbital along the axis of Vzz holds 1.00 electrons, and the two across it 0.80 each on average. These counts move charge from anions to cations, so they compare only between sites with like neighbours, and to about 0.03 electron. In our tests an imbalance of under 0.2 electron followed the gradient poorly.", "At V, a coarser mesh of k-points may change the gradient by up to a quarter, or by 0.04 × 10²¹ V/m² where it is small.", "At V the asymmetry comes out as 0.00, and 51V's coupling and highest NQR line as 0.023 and 0.005 MHz. Only Vzz is given as a value, and it shows only that the gradient is near zero, since in a metal so small a one may be mostly the k-mesh's noise.", "The remaining notes are on the crystal's structure and ground state.", "The crystal's relaxation moved far from the starting structure.", "The crystal's relaxation began in space group I-42m with 5 atoms in the primitive cell, and ended within 0.03 Å of the higher symmetry of space group Im-3m."]}, "run_times": {"this_property": ["r²SCAN single point with electric field gradients, 2 runs (10 atoms, spin-polarised): 16 s (686 k-points) and 74 s (1,458 k-points) on 16 vCPUs.", "r²SCAN single point (10 atoms, 360 k-points, spin-polarised): 13 s on 16 vCPUs (AMD EPYC).", "Together these used 27 vCPU-minutes."]}}